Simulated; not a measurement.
{"formula": "BaSiO3", "space_group": "P2_12_12_1", "property": "infrared spectrum", "method": {"name": "r²SCAN, from the harmonic vibrations at Γ and the Born charges", "program": "dft", "known_error": "In our tests of r²SCAN on 200 measured infrared and Raman lines of 41 crystals, half of the frequencies were within 1.6% and nine in ten within 7%, soft ones worst, but no intensity was compared with a measurement."}, "notes": ["By symmetry, the optical modes are 15A, seen in Raman spectra alone; and 14B1 + 14B2 + 14B3, seen in both Raman and infrared spectra.", "The lines are at their harmonic, transverse frequencies. Stability away from Γ wasn't calculated. Only some are described one by one, mostly the strongest. Intensities are areas, averaged over directions and for a mole of the formula as it's written. A relative one has the largest as 100. Brackets give the direction of the field that is absorbed. Only the main shares of the kinetic energy are given. A line with no motion named may still stretch bonds.", "The remaining notes are on the crystal's structure and ground state.", "A real form can lie above another if it is made at high pressure or temperature. DFT can also misrank two forms, as r²SCAN puts rutile above anatase, and hcp Co above bcc.", "The gap in r²SCAN is typically 20 to 30% too narrow, by our tests."], "structure": {"cell": {"a": 4.589, "b": 5.617, "c": 12.473}, "sites": [["Ba", "4a", 0.2292, 0.1868, 0.1425], ["Si", "4a", 0.176, 0.8005, 0.9266], ["O", "4a", 0.177, 0.28, 0.5433], ["O", "4a", 0.2413, 0.0762, 0.9041], ["O", "4a", 0.2435, 0.6142, 0.8328]], "relaxed_in": "r²SCAN", "starting_structure": "a calculated one from the Materials Project"}, "values": {"infrared_active_lines": 42, "strongest_line_cm-1": 991, "its_intensity_km_per_mol": 676, "total_intensity_km_per_mol": 3131, "highest_polar_longitudinal_frequency_cm-1": 1080, "lines": [{"frequency_cm-1": 41, "symmetry": "B1 (∥ c)", "relative_intensity": 2, "raman_active": true, "kinetic_energy": "Ba 59%, O 26%"}, {"frequency_cm-1": 123, "symmetry": "B3 (∥ a)", "relative_intensity": 14, "raman_active": true, "kinetic_energy": "Ba 43%, O 41%, Si 16%"}, {"frequency_cm-1": 395, "symmetry": "B1 (∥ c)", "relative_intensity": 20, "raman_active": true, "kinetic_energy": "O 87%"}, {"frequency_cm-1": 498, "symmetry": "B3 (∥ a)", "relative_intensity": 29, "raman_active": true, "kinetic_energy": "O 66%, Si 33%"}, {"frequency_cm-1": 889, "symmetry": "B1 (∥ c)", "relative_intensity": 27, "raman_active": true, "kinetic_energy": "O 86%", "motion": "stretches Si–O"}, {"frequency_cm-1": 890, "symmetry": "B3 (∥ a)", "relative_intensity": 68, "raman_active": true, "kinetic_energy": "O 81%, Si 19%", "motion": "stretches Si–O"}, {"frequency_cm-1": 977, "symmetry": "B1 (∥ c)", "relative_intensity": 44, "raman_active": true, "kinetic_energy": "O 77%, Si 23%", "motion": "stretches Si–O"}, {"frequency_cm-1": 991, "symmetry": "B2 (∥ b)", "relative_intensity": 100, "raman_active": true, "kinetic_energy": "O 58%, Si 42%", "motion": "stretches Si–O"}, {"frequency_cm-1": 1006, "symmetry": "B1 (∥ c)", "relative_intensity": 20, "raman_active": true, "kinetic_energy": "O 52%, Si 48%", "motion": "stretches Si–O"}, {"frequency_cm-1": 1036, "symmetry": "B2 (∥ b)", "relative_intensity": 6, "raman_active": true, "kinetic_energy": "O 61%, Si 39%", "motion": "stretches Si–O"}], "all_absorbing_lines_cm-1": [41, 52, 70, 71, 85, 99, 108, 123, 127, 132, 143, 152, 175, 185, 195, 256, 257, 257, 301, 308, 358, 395, 402, 408, 412, 498, 516, 522, 530, 534, 597, 734, 743, 889, 890, 902, 966, 977, 991, 1006, 1016, 1036], "their_relative_intensities": [2, 1, 1, 0, 0, 11, 3, 14, 9, 1, 3, 7, 7, 2, 6, 0, 3, 0, 0, 0, 5, 20, 12, 3, 8, 29, 13, 0, 3, 0, 10, 13, 1, 27, 68, 4, 6, 44, 100, 20, 0, 6]}, "ground_state": {"method": "r²SCAN", "program": "dft", "energy_above_hull_meV_per_atom": 15, "magnetic_order": "none"}, "notes_on_the_results": {"notes": ["The Born charges, as means over directions and each element's atoms, are 2.65 for Ba, 2.98 for Si and −1.88 for O.", "The remaining notes are on the crystal's structure and ground state.", "The crystal lies 15 meV per atom above another structure of this formula, one from the Materials Project in space group C2/c."]}, "run_times": {"this_property": ["r²SCAN DFPT Γ-point phonons, permittivity and Born charges with their ground state (20 atoms, 32 k-points): 8.9 min on 16 vCPUs (AMD EPYC)."]}}